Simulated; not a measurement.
{"series": "Rh(acac)(CO)2* + O* → Rh(CH3C(O)CHC(CH2)O)(CO)2* + OH* (acac is acetylacetonate, C5H7O2) on Rh(211)", "what_changes": "the layer that covers the face", "about": "These values are gathered from the members' own records, and the series may have further members that aren't given here. A pair of members is compared in the methods that have both. The methods disagree on it if two put it in opposite orders, each by more than any stated margin, and it's otherwise too close to tell if one is within that margin. Signs are counted likewise. A percentage is null where the mean size is within the margin. Agreement between methods doesn't show that they're right.", "quantities": [{"quantity": "the top above the reactants, in eV", "methods_and_checks": ["Plane-wave PAW DFT. rev-vdW-DF2 made the structures and vibrations, from starts that learned potentials proposed, and r²SCAN+rVV10, optB88-vdW and RPBE are single points on those structures. optB88-vdW is close kin to rev-vdW-DF2, so their agreement shows little. RPBE has no dispersion, so it binds large fragments too weakly, to the slab and to each other. A star marks what is adsorbed. Energies are electronic, with no zero-point energy unless they say so. PET-MAD ran with D3 dispersion. A covered cell keeps its whole layer, and no barrier to getting through that is counted. Against 15 barriers of small molecules on Ru, Rh, Ir and NiAl, derived from measurements (three are those of functionals that match molecular beams, one of them RPBE), the mean absolute error was 0.41 eV (46% of the mean size) in rev-vdW-DF2, 0.50 (55%) in r²SCAN+rVV10, 0.35 (39%) in optB88-vdW and 0.16 (18%) in RPBE. On average rev-vdW-DF2 put the 7 from the gas 0.56 eV (77%) too low, the 5 splittings on the surface 0.29 eV (31%) too low and the 3 recombinations 0.28 eV (22%) too high. In rev-vdW-DF2, 29 differences between them of over 0.2 eV (0.87 on average) were 58% off, and 86% had the right sign. So rev-vdW-DF2 missed our pass mark (0.2 eV and 25%, with differences under 50% off and 85% right in sign). RPBE met it. Trends between faces are barely tested. No measured case had a halogen, a precursor or a large ligand, or was on Mo or a silicide. That check is of clean faces. Among spectators only two values were checked, water's binding among O on Ru and CO's barrier to burning among O on Rh (with 0.44 of a layer, against the measured 0.5), and the mean absolute error was 0.18 eV (20% of the mean size) in rev-vdW-DF2, 0.33 (37%) in r²SCAN+rVV10, 0.18 (21%) in optB88-vdW and 0.27 (30%) in RPBE. These are too few for a pass."], "members": [{"member": "none", "rev-vdW-DF2": 1.36, "r²SCAN+rVV10": 1.34, "optB88-vdW": 1.42, "RPBE": 1.6}, {"member": "O*, 14 in the cell, or 7.9 a nm²", "note": "Its own record lists doubts. ", "rev-vdW-DF2": 1.41, "r²SCAN+rVV10": 1.06, "optB88-vdW": 1.8, "RPBE": 2.9}], "agreement": {"margin": 0.05, "all methods but RPBE": {"on_each_member's_sign": {"agree": 2, "disagree": 0}, "on_each_pair's_order": {"agree": 0, "disagree": 1}}, "all methods": {"on_each_member's_sign": {"agree": 2, "disagree": 0}, "on_each_pair's_order": {"agree": 0, "disagree": 1}}, "r²SCAN+rVV10 against rev-vdW-DF2": {"on_each_member's_sign": {"agree": 2, "disagree": 0}, "on_each_pair's_order": {"agree": 0, "disagree": 0, "too_close_to_tell": 1}, "mean_difference": -0.185, "mean_absolute_difference_as_percent_of_the_mean_size": 13.4, "mean_absolute_difference_in_changes_between_members_as_percent_of_their_mean_size": null}, "optB88-vdW against rev-vdW-DF2": {"on_each_member's_sign": {"agree": 2, "disagree": 0}, "on_each_pair's_order": {"agree": 0, "disagree": 0, "too_close_to_tell": 1}, "mean_difference": 0.225, "mean_absolute_difference_as_percent_of_the_mean_size": 16.2, "mean_absolute_difference_in_changes_between_members_as_percent_of_their_mean_size": null}, "RPBE against rev-vdW-DF2": {"on_each_member's_sign": {"agree": 2, "disagree": 0}, "on_each_pair's_order": {"agree": 0, "disagree": 0, "too_close_to_tell": 1}, "mean_difference": 0.865, "mean_absolute_difference_as_percent_of_the_mean_size": 62.5, "mean_absolute_difference_in_changes_between_members_as_percent_of_their_mean_size": null}}}]}